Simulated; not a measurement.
{"step": "SiH2CH3* → CH3* + SiH2*", "face": "tetragonal WSi₂(112)", "about": "Part of a network of reactions for the thermal atomic layer deposition of WSi2 on itself. The slab was cut from the crystal at rev-vdW-DF2's lattice (a = 3.226, c = 7.858 Å), and is 8.4 Å thick, with its lowest 57% of atoms held and Si outermost. In rev-vdW-DF2 it had the lowest surface energy of 19 endings of 9 low-index faces that aren't polar, each in its smallest cell, at chemical potentials midway between those of the film's equilibria with its two neighbouring solids. In rev-vdW-DF2's tests of this slab with Cl, CO and an adatom, a finer k-mesh than the energies' moved an energy of adsorption by up to 0.005 eV (0.3%), a wider cell (where the site was the same) by 0.04 eV (2.4%), and more held layers by 0.09 eV (5.5%), where the percentages are of those energies' mean size. Its outer atoms shift off their symmetric places, in patterns that lie within 0.02 eV a cell of one another. The film is taken to be this form of the crystal, though it may grow in another, or be amorphous.", "method": "Plane-wave PAW DFT in our DFT code. rev-vdW-DF2 made the structures and vibrations, from starts that learned potentials proposed, and r²SCAN+rVV10, optB88-vdW and RPBE are single points on those structures. optB88-vdW is close kin to rev-vdW-DF2, so their agreement shows little, and RPBE has no dispersion, so it binds large fragments too weakly. A star marks what is adsorbed. Each fragment is alone in its cell on a clean face, where a film that grows is crowded and rough. Energies are electronic, with no zero-point energy unless they say so. The slab is W24Si60, with its lowest 48 atoms held, in a cell of 1.24 nm² by 25 Å, with a dipole correction. Its k-mesh is 2×2 shifted for structures and 3×3 for energies, which are extrapolated from a Gaussian smearing of 0.2 eV. Each energy had a search for lower electronic states. rev-vdW-DF2's also tested for a magnet, and the other methods have spin only where it found one. Wavenumbers are with the slab held still, so by the reduced mass the stretch of a bond to one of its atoms is too low, by up to about half where that atom is much the lighter. Reactants and products are each at their lowest found, and apart, from runs that aren't among those timed here. Atoms count as bonded within 1.22 times the sum of their covalent radii plus 0.1 Å, and hollows of different stacking aren't told apart.", "search": "The learned potential PET-MAD began 18 scans and 40 guesses with the bonds half made, and refined the lowest, which it also tried at 24 other places. Another learned potential climbed from 32 copies of the lowest tops. DFT tried 3 of the lowest paths, and a lower one may exist. Moves between sites and conformers are taken to be faster than the step. One calculator jumped between all these structures, which is the likely cause of any warning on its trajectory's energy.", "known_errors": ["Against 15 barriers of small molecules on Ru, Rh, Ir and NiAl, derived from measurements (three are those of functionals that match molecular beams, one of them RPBE), the mean absolute error was 0.41 eV (46% of the mean size) in rev-vdW-DF2, 0.50 (55%) in r²SCAN+rVV10, 0.35 (39%) in optB88-vdW and 0.16 (18%) in RPBE. On average rev-vdW-DF2 put the 7 from the gas 0.56 eV (77%) too low, the 5 splittings on the surface 0.29 eV (31%) too low and the 3 recombinations 0.28 eV (22%) too high. In rev-vdW-DF2, 29 differences between them of over 0.2 eV (0.87 on average) were 58% off, and 86% had the right sign. So rev-vdW-DF2 missed our pass mark (0.2 eV and 25%, with differences under 50% off and 85% right in sign). RPBE met it. Trends between faces are barely tested. No measured case had a halogen, a precursor or a large ligand, or was on Mo or a silicide.", "A random 162 steps were searched again on PET-MAD alone, about three times as hard and from another seed. In rev-vdW-DF2 its top was over 0.1 eV lower (about 14% of a typical barrier) in 24, and that much higher in 11. Only 10 of the lower ones were converged saddles that lead to the products, and those were at most 0.5 eV lower.", "As a test of the program alone, VASP made r²SCAN+rVV10 single points on the same structures for 1099 steps of smaller fragments without spin. Its barriers differed from our DFT code's by a mean 0.004 eV (0.6% of their mean size), and by at most 0.03."], "outcome": "The top is a saddle that was converged on DFT's forces, with a negative curvature along its mode. DFT relaxations from its two sides gave the structures before and after it. Those could stop at 0.05 eV/Å, so either may be a shelf and no true minimum.", "top_above_the_reactants_eV": {"rev-vdW-DF2": 0.85, "r²SCAN+rVV10": 0.89, "optB88-vdW": 0.99, "RPBE": 1.09, "range": "0.24 eV, 25% of their mean size (0.14 eV without RPBE)"}, "reaction_energy_eV": {"rev-vdW-DF2": -0.44, "r²SCAN+rVV10": -0.57, "optB88-vdW": -0.36, "RPBE": -0.26, "range": "0.31 eV, 76% of their mean size (0.21 eV without RPBE)", "signs": "agree"}, "rates": {"about": "By transition-state theory, at kT/h over the highest in free energy of the top and the two sides, with no tunnelling, diffusion or count of equivalent paths. Where two fragments meet, a constant is per site, and is to be multiplied by both coverages. The adsorbate's atoms vibrate harmonically on a rigid slab, with imaginary modes and those under 50 cm⁻¹ raised to that, which understates the entropy of what is loosely bound.", "°C": [200, 300, 400], "forward": {"rev-vdW-DF2_zero_point_change_to_the_top_eV": -0.03, "rev-vdW-DF2_prefactor_over_the_top_at_300_°C_per_s": "4.0e+11", "log10_rate_constant_per_s": {"rev-vdW-DF2": [2.8, 4.4, 5.4], "r²SCAN+rVV10": [2.4, 4.0, 5.2], "optB88-vdW": [1.4, 3.2, 4.4], "RPBE": [0.2, 2.2, 3.6], "range": [2.6, 2.2, 1.8], "range_without_RPBE": [1.4, 1.2, 1.0]}}, "backward": {"rev-vdW-DF2_zero_point_change_to_the_top_eV": -0.01, "rev-vdW-DF2_prefactor_over_the_top_at_300_°C_per_s": "1.9e+12", "log10_rate_constant_per_s": {"rev-vdW-DF2": [-1.4, 1.0, 2.6], "r²SCAN+rVV10": [-3.2, -0.5, 1.4], "optB88-vdW": [-2.0, 0.5, 2.2], "RPBE": [-2.1, 0.4, 2.2], "range": [1.8, 1.5, 1.2], "range_without_RPBE": [1.8, 1.5, 1.2]}}}, "in_rev-vdW-DF2": {"apart": {"SiH2CH3*": "Si to 1 Si", "CH3*": "C to 1 Si", "SiH2*": "Si to 1 Si and 1 W"}, "along_the_path": {"before": {"eV_against_the_top_on_the_structures_mesh": -0.61, "parting_C1–Si5_Å": 1.88, "bonded": "Si to 1 Si and 1 W; H to 1 Si"}, "top": {"eV_against_the_top_on_the_structures_mesh": 0.0, "parting_C1–Si5_Å": 2.08, "bonded": "C to 1 Si; Si to 2 Si and 1 W"}, "after": {"eV_against_the_top_on_the_structures_mesh": -1.2, "parting_C1–Si5_Å": 3.32, "bonded": "C to 1 Si; Si to 1 Si and 1 W"}}, "at_the_top": {"bonds_to_the_slab_Å": {"C1–Si(s)": [2.33], "Si5–W(s)": [2.58], "Si5–Si(s)": [2.69, 2.76]}, "own_bonds_Å": {"C1–H2": 1.1, "C1–H3": 1.11, "C1–H4": 1.1, "C1–Si5": 2.08, "Si5–H6": 1.5, "Si5–H7": 1.5}, "bader_charge_e": -0.15, "bader_charges_e": {"C1": -0.71, "H2": 0.03, "H3": 0.06, "H4": 0.04, "Si5": 1.73, "H6": -0.65, "H7": -0.65}, "work_function_eV": {"clean": 4.63, "with_it": 4.41}, "d_band_centre_of_the_bonded_atoms_when_clean_eV": -0.31, "largest_move_of_a_slab_atom_Å": 0.19, "wavenumbers_cm-1": "149i 84 146 159 214 289 395 462 612 667 766 813 868 1206 1377 1389 2071 2093 2900 2954 3018", "structure_Å": "C1 0.00 0.00 2.26; H2 1.10 -0.12 2.28; H3 -0.32 -0.39 3.24; H4 -0.26 1.07 2.25; Si5 -1.36 -1.33 1.42; H6 -2.53 -0.82 2.20; H7 -0.81 -2.56 2.09; Si(s) 0.42 0.07 -0.04; W(s) -1.50 -1.32 -1.15; Si(s) -3.04 -3.08 0.11"}}, "run_times": ["a search for a fragment's poses with the learned potential PET-MAD (91 atoms): 167 s on 16 vCPUs (AMD EPYC).", "a search for a step's saddles with the learned potential PET-MAD (91 atoms): 1,888 s on 16 vCPUs (AMD EPYC).", "rev-vdW-DF2 search for a saddle and its ends in our DFT code, with the learned potential PET-MAD choosing the steps, 2 runs (91 atoms): 429 to 680 s each on 16 vCPUs (AMD EPYC).", "rev-vdW-DF2 relaxation of a slab in our DFT code (84 atoms): 26 s on 16 vCPUs (AMD EPYC).", "rev-vdW-DF2 single point on a slab in our DFT code, with a search for lower electronic states, 3 runs (84 to 91 atoms): 16 to 260 s each on 16 vCPUs (AMD EPYC).", "r²SCAN+rVV10 single point on a slab in our DFT code, with a search for lower electronic states, 2 runs (84 to 91 atoms): 82 to 147 s each on 16 vCPUs (AMD EPYC).", "optB88-vdW single point on a slab in our DFT code, with a search for lower electronic states, 2 runs (84 to 91 atoms): 29 to 49 s each on 16 vCPUs (AMD EPYC).", "RPBE single point on a slab in our DFT code, with a search for lower electronic states, 2 runs (84 to 91 atoms): 19 to 56 s each on 16 vCPUs (AMD EPYC).", "searches for saddles and their ends with a learned potential, and not DFT (91 atoms): 30 s on one shared H100.", "rev-vdW-DF2 force constants of an adsorbate by finite differences in our DFT code, 2 runs (91 atoms): 237 to 399 s each on 16 vCPUs (AMD EPYC)."]}